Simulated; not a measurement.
{"property": "migration barrier of a dopant or an impurity", "host": "TiO2", "host_structure": "anatase", "guest": "Au", "defect": "interstitial Au", "charge": 1, "unpaired_electrons": 0, "choice_of_charge": "A rough first look in r²SCAN tried the charges +3, +1 and −1, and set aside −1, for which it had no lowest form that held its carriers. This one was taken as the lowest of the rest over part of the gap. It needn't be the stable one at a given Fermi level.", "definition": "The highest point of the lowest path that was found on which the guest can travel without end in at least one direction, counted from the defect's lowest form (a form is a relaxed local minimum), at a fixed charge and spin. As for diffusion in equilibrium, the path needn't pass through that form, though a guest that starts there has to get out of it first. The guest may take a host atom's site while that atom stays beside it (within 3.3 Å for the lowest form, unless the path has a lower one, and about 4.7 Å on the way, or 0.3 Å more in the larger cell). It leaves out the energy to form the defect, and any trapping at others.", "method": "Plane-wave PAW DFT in our DFT code, on the host's r²SCAN lattice, with the supercell fixed and all atoms free. Forms were relaxed from many starts and joined by climbing-image elastic bands, in r²SCAN at 420 eV, in 96 sites with one mean-value k-point. The search then went on from its low forms and hops in 216 sites with one mean-value k-point. In all it took 53 relaxations and 30 bands in r²SCAN. r²SCAN's barrier is from single points on the deciding structures, at 520 eV with 2×2×2 k-points. HSE06's adds to each of those the change from r²SCAN to HSE06 in the 96-site cell, where both relaxed the forms and the bands. HSE06 had no search of its own. The barrier has no spin polarisation. Single points at 420 eV, with the searches' k-points, then tested the lowest form and the highest saddle against r²SCAN's triplet and, if that lay under 2.5 eV above, against a start with opposite spins. Warnings about magnetism can come from those. A charged cell has a uniform background, and no correction, which would nearly cancel in a barrier. There is no zero-point, thermal, spin–orbit or added dispersion term.", "known_errors": "Against measured barriers of interstitials, r²SCAN missed 13 in covalent semiconductors, mostly silicon, by 0.11 eV on average (at worst 0.75 too low); 5 of H, Li and He in TiO₂, SnO₂ and In₂O₃ by 0.42 eV on average (at worst 1.15 too low); and 10 loosely measured ones, most in nitrides, by 0.43 eV on average (at worst 1.15 too low). HSE06 did about as well. None was of a halogen or in HfO₂, ZrO₂ or Al₂O₃, and a measured barrier can include trapping or be along a harder direction. The search can miss a lower form or path. A second one, with other random starts and twice the effort, moved 3 of 97 barriers by over 0.1 eV. VASP, on the same structures, came within 0.02 eV of 18 r²SCAN barriers of closed-shell defects in hosts with a gap, on average, and 0.11 at worst.", "migration_barrier_eV": {"r2SCAN": 1.07, "HSE06": 1.07}, "r2SCAN_barrier_is_for_travel": "in all three dimensions", "directions": {"about": "These are r²SCAN's as relaxed, and those by extent count from form A. Directions and planes are in the conventional cell, and stand for their equivalents, which together may span more dimensions than one path does. All but the lowest had a lighter search, and so are upper bounds.", "r2SCAN_barriers_by_extent_of_travel_eV": {"in all three dimensions": 1.07}}, "path": {"about": "Structures and energies here are r²SCAN's as relaxed, before the final single points, and energies count from form A. A letter stands for all of a form's copies by symmetry, and a hop may be taken either way. Up to five of the lowest forms are listed, with those on the path. Other atoms than those named may lie well off their sites.", "forms": {"A": {"r2SCAN_energy_eV": 0.0, "is": "Au between the sites. Nearest to the guest are 2 O at 2.04 Å and 2 O at 2.45 Å."}, "B": {"r2SCAN_energy_eV": 1.15, "is": "Au between the sites, with a displaced Ti atom 3.1 Å from it. Nearest to the guest are 2 O at 1.96 to 1.97 Å."}}, "hops": [{"hop": 1, "between": ["A", "A"], "largest_moves": "Au by 2.7 Å", "r2SCAN_energies_along_it_eV": [0.0, 0.38, 0.89, 1.07, 0.95, 0.68, 0.25, 0.0], "is_the_highest": true}], "a_sequence_of_hops_that_repeats": [1], "at_the_highest_saddle": "Nearest to the guest are 2 O at 1.99 Å."}, "r2SCAN_as_relaxed_by_sites_in_the_supercell_eV": {"96": 1.06, "216": 1.07, "96, for the larger cell's form and saddle": 1.06}, "structures": {"about": "The cells are the host's r²SCAN ones. The atoms are those within 4.5 Å of the guest, in Å from it, as r²SCAN relaxed them. The saddle needn't lie beside the lowest form.", "space_group": "I4_1/amd (141)", "conventional_cell_ang": [[3.778, 0.0, 0.0], [0.0, 3.778, 0.0], [0.0, 0.0, 9.583]], "supercell_ang": [[0.0, 11.334, -9.583], [-11.334, 0.0, -9.583], [-11.334, 0.0, 9.583]], "lowest_form": ["Au 0.00 0.00 0.00", "O 2.03 0.00 0.08", "O -2.04 0.00 0.08", "O -0.01 -2.33 -0.76", "O 0.00 2.33 -0.76", "O 0.00 0.00 2.65", "Ti 1.94 2.03 -0.29", "Ti 1.94 -2.03 -0.29", "Ti -1.95 -2.03 -0.29", "Ti -1.95 2.03 -0.29", "Ti 1.92 0.00 2.19", "Ti -1.93 0.00 2.19", "O 0.00 0.00 -3.07", "O 1.85 -1.88 1.70", "O 1.85 1.88 1.70", "O -1.86 -1.88 1.70", "O -1.86 1.88 1.70", "Ti 0.00 1.93 -2.68", "Ti 0.00 -1.93 -2.68", "O 1.89 1.84 -2.25", "O 1.89 -1.84 -2.25", "O -1.90 1.84 -2.25", "O -1.90 -1.84 -2.25", "O 3.79 -1.95 -0.68", "O 3.79 1.95 -0.68", "O 2.01 -3.82 0.18", "O 2.01 3.82 0.18", "O -3.80 1.95 -0.68", "O -3.80 -1.95 -0.68", "O -2.02 3.82 0.18", "O -2.02 -3.82 0.18"], "highest_saddle": ["Au 0.00 0.00 0.00", "O -1.03 0.00 -1.70", "O 1.03 0.00 1.70", "O 0.94 2.21 -0.85", "O -0.94 -2.21 0.85", "O -0.94 2.21 0.85", "O 0.94 -2.21 -0.85", "Ti -0.99 2.10 -1.29", "Ti 0.99 -2.10 1.30", "Ti -0.99 -2.10 -1.29", "Ti 0.99 2.10 1.29", "O 2.69 0.00 -1.59", "O -2.69 0.00 1.59", "O 2.80 -1.90 0.78", "O -2.80 1.90 -0.78", "O -2.80 -1.90 -0.78", "O 2.80 1.90 0.78", "Ti -2.77 1.92 1.22", "Ti 2.77 -1.92 -1.22", "Ti 2.77 1.92 -1.22", "Ti -2.77 -1.92 1.22", "Ti -0.96 0.00 -3.63", "Ti 0.96 0.00 3.63", "O -0.94 1.94 -3.21", "O 0.94 -1.94 3.21", "O -0.94 -1.94 -3.21", "O 0.94 1.94 3.21", "O 0.93 0.00 -4.00", "O -0.93 0.00 4.00", "O -1.06 3.88 -1.65", "O 1.06 -3.88 1.65", "O -1.06 -3.88 -1.65", "O 1.06 3.88 1.65"]}, "warnings_in_any_run_including_those_set_aside": {"cutoff_below_recommended": "The cutoff of 420 eV is below the recommended 500 eV.", "changed_orbitals": "An atom's p, d or f electrons moved to other orbitals or atoms between two SCF runs.", "lost_moment": "An atom or the cell lost its initial magnetic moment."}, "run_times": ["a first look at one charge, with several r²SCAN relaxations side by side, in our DFT code (97 atoms): 337 s on 16 vCPUs (AMD EPYC).", "a stretch of the search, which is many r²SCAN relaxations and elastic bands, in our DFT code, 2 runs (97 to 217 atoms): 1,927 to 4,481 s each on 16 vCPUs (AMD EPYC).", "r²SCAN single point, in our DFT code, 2 runs (97 atoms): 25 to 26 s each on 16 vCPUs (AMD EPYC).", "r²SCAN single point, at the higher cutoff and on the finer mesh, in our DFT code, 2 runs (217 atoms): 224 to 254 s each on 16 vCPUs (AMD EPYC).", "relaxations in r²SCAN and then in HSE06, in our DFT code (97 atoms): 120 s on 16 vCPUs (AMD EPYC).", "elastic bands in r²SCAN and then in HSE06, with their ends' relaxations, in our DFT code (97 atoms): 709 s on 16 vCPUs (AMD EPYC).", "HSE06 single point, in our DFT code (97 atoms): 81 s on 16 vCPUs (AMD EPYC).", "r²SCAN single points that test a closed shell against spin-polarised states, in our DFT code (217 atoms): 576 s on 16 vCPUs (AMD EPYC).", "r²SCAN and HSE06 single points that test a closed shell against spin-polarised states, in our DFT code, 2 runs (97 atoms): 291 to 505 s each on 16 vCPUs (AMD EPYC)."]}